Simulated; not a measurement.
{"fragment": "OOH", "formula": "HO2", "covered_by": "Cl*, 6 in the cell, or 6.0 a nm²", "face": "Rh(111)", "about": "Part of a network of reactions for the thermal atomic layer deposition of Rh on itself. The slab was cut from the crystal at rev-vdW-DF2's lattice (a = 3.811 Å), and is 6.6 Å thick, with its lowest 50% of atoms held. In rev-vdW-DF2's tests of this slab with Cl, CO and an adatom, a finer k-mesh than the energies' moved an energy of adsorption by up to 0.01 eV (0.6%), a wider cell (where the site was the same) by 0.04 eV (2.1%), and more held layers by 0.06 eV (3.0%), where the percentages are of those energies' mean size. The clean slab has no moment in rev-vdW-DF2, but r²SCAN+rVV10 has a magnetic state that is 3 meV an atom lower, which isn't used.", "method": "Plane-wave PAW DFT in our DFT code. rev-vdW-DF2 made the structures and vibrations, from starts that learned potentials proposed, and r²SCAN+rVV10, optB88-vdW and RPBE are single points on those structures. optB88-vdW is close kin to rev-vdW-DF2, so their agreement shows little. RPBE has no dispersion, so it binds large fragments too weakly, to the slab and to each other. A star marks what is adsorbed. Energies are electronic, with no zero-point energy unless they say so. PET-MAD ran with D3 dispersion. The slab is Rh64, with its lowest 32 atoms held, in a cell of 1.01 nm² by 22.5 Å, with a dipole correction. Its k-mesh is 2×2 shifted for structures and 3×3 shifted for energies, which are extrapolated from a Gaussian smearing of 0.2 eV. Each energy had a search for lower electronic states. rev-vdW-DF2's also tested for a magnet, and the other methods have spin only where it found one. In a bond or a structure the slab's atoms are marked (s) and the layer's (l), and z is from the slab's highest atom under the layer alone. Atoms count as bonded within 1.22 times the sum of their covalent radii plus 0.1 Å, and hollows of different stacking aren't told apart. Wavenumbers are with the slab held still, so by the reduced mass the stretch of a bond to one of its atoms is too low, by up to about half where that atom is much the lighter. The layer is held still too, so the stretch of a heavy atom's bond to one of its light atoms can be several times too low. The layer's copies are spectators, and whatever the equation names is added to them. Every structure has that same count, which stay whole on the slab but are arranged anew, and its energy is taken against the layer alone, as its own search arranged it, which needn't be the lowest way. What is added can squeeze the spectators into the rest of a small cell, which can cost more than on a wide face at this coverage. Only a metal atom that is added, bare or in a complex, may bond to spectators, and not if one of its ligands is their like. Any other bond to one counts as another species, and so as another step. Whether such a layer would form, or last at a process's temperature, isn't tested here.", "the_layer_alone_in_rev-vdW-DF2": {"copies_by_their_bonds": {"Cl to 3 Rh": 4, "Cl to 2 Rh": 2}}, "known_errors": ["Against 9 binding energies of H, O and small molecules on Ru, Rh and Ir, derived from measurements, the mean absolute error was 0.33 eV (29% of the mean size) in rev-vdW-DF2, 0.49 (43%) in r²SCAN+rVV10, 0.33 (29%) in optB88-vdW and 0.29 (25%) in RPBE. In rev-vdW-DF2, all of them were too strong. RPBE's error is mostly that of NH₃ and two alkanes, which it binds too weakly or not at all. In rev-vdW-DF2, 7 differences between them of over 0.2 eV (0.61 on average) were 25% off, and 100% had the right sign. So rev-vdW-DF2 missed our pass mark (0.2 eV and 25%, with differences under 50% off and 85% right in sign). Trends between faces are barely tested. No measured case had a halogen, a precursor or a large ligand, or was on Mo or a compound.", "That check is of clean faces. Among spectators only two values were checked, water's binding among O on Ru and CO's barrier to burning among O on Rh (with 0.44 of a layer, against the measured 0.5), and the mean absolute error was 0.18 eV (20% of the mean size) in rev-vdW-DF2, 0.33 (37%) in r²SCAN+rVV10, 0.18 (21%) in optB88-vdW and 0.27 (30%) in RPBE. These are too few for a pass.", "A lower arrangement may exist. A fragment that is no step's reactant has seldom had such a start.", "Of 161 random states and tops on covered faces, a search twice as long from another seed found one lower by over 0.1 eV for 29 (18%), by 1.12 eV at most, and only a higher one for 25. It found one for 1 of the 2 that had none.", "In 14 random cases with no spin in the narrower cells, VASP's r²SCAN+rVV10 gave the saddles' heights over their two ends within 0.008 eV of this program's on average (1.0% of their mean size), and 0.04 eV at worst."], "search": "The learned potential PET-MAD relaxed 72 starts, and then 32 changes to the lowest. One more had DFT's state on the clean face, held while the spectators settled. Another learned potential relaxed the lowest again. DFT relaxed 6 of the proposed structures.", "reaction": "2 H2O(g) → OOH* + 1.5 H2(g)", "its_energy_eV": {"covered": {"rev-vdW-DF2": 3.48, "r²SCAN+rVV10": 3.62, "optB88-vdW": 3.32, "RPBE": 4.15, "range": "0.83 eV, 23% of their mean size (0.30 eV without RPBE)", "signs": "agree"}, "clean": {"rev-vdW-DF2": 3.07, "r²SCAN+rVV10": 3.22, "optB88-vdW": 2.96, "RPBE": 3.69}}, "rise_from_the_clean_face_eV": {"rev-vdW-DF2": 0.41, "r²SCAN+rVV10": 0.4, "optB88-vdW": 0.36, "RPBE": 0.46, "range": "0.10 eV, 25% of their mean size (0.05 eV without RPBE)", "signs": "agree"}, "in_rev-vdW-DF2": {"bonded": "O to 3 Rh", "bonded_on_the_clean_face": "O to 3 Rh", "bonds_to_the_slab_Å": {"O1–Rh(s)": [2.07, 2.11, 2.19]}, "own_bonds_Å": {"O1–O2": 1.49, "O2–H3": 1.0}, "bader_charge_e": -0.45, "bader_charges_e": {"O1": -0.5, "O2": -0.52, "H3": 0.57}, "work_function_eV": {"the_layer_alone": 5.45, "with_it": 5.75}, "wavenumbers_cm-1": "67 129 256 351 371 477 579 1330 3247", "to_the_nearest_spectators_Å": ["H3–Cl(l) 2.21", "O1–Cl(l) 3.29", "O2–Cl(l) 4.46"], "structure_Å": "O1 0.00 0.00 1.40; O2 0.05 -0.17 2.87; H3 -0.85 -0.58 2.99; Rh(s) -0.05 -1.49 -0.04; Rh(s) -1.44 0.81 -0.04; Rh(s) 1.33 0.83 -0.01; Cl(l) -2.77 -1.48 2.33; Cl(l) -1.50 2.87 1.94; Cl(l) 0.03 -4.51 1.84"}, "doubts": ["Some of these results are doubtful; see the notes after them."], "notes_on_the_results": {"doubts": ["In rev-vdW-DF2 5 of 6 starts of OOH* didn't stay as they were. The lowest of those became OH* + O*, 2.04 eV below the given state, which may be short-lived.", "OOH* on the clean face has no bond to the surface, but a Bader charge of -0.66 e in rev-vdW-DF2. The energy of such a transfer of charge depends on the cell's area, and these functionals tend to overstate it.", "In rev-vdW-DF2 3 of 4 starts of OOH* on the clean face didn't stay as they were. The lowest of those became OH* + O*, 2.87 eV below the given state, which may be short-lived."]}, "run_times": ["a search for a fragment's layers with the learned potential PET-MAD (80 atoms): 1,320 s on 16 vCPUs (AMD EPYC).", "anneals by molecular dynamics, and relaxations with a learned potential, and not DFT (70 atoms): 82 s on one shared H100.", "relaxations with a learned potential, and not DFT, 2 runs (70 to 73 atoms): 1 s each on one shared H100.", "rev-vdW-DF2 relaxation of a slab in our DFT code, 10 runs (70 to 73 atoms): 43 to 357 s each on 16 vCPUs (AMD EPYC, Intel Xeon).", "rev-vdW-DF2 single point on a slab in our DFT code, with a search for lower electronic states, 3 runs (70 to 73 atoms): 22 to 307 s each on 16 vCPUs (AMD EPYC, Intel Xeon).", "a search for a fragment's poses with the learned potential PET-MAD (67 atoms): 248 s on 16 vCPUs (AMD EPYC).", "a search for a fragment's poses among spectators with the learned potential PET-MAD (73 atoms): 273 s on 16 vCPUs (AMD EPYC).", "a search for spectators' places around a held fragment with the learned potential PET-MAD (73 atoms): 74 s on 16 vCPUs (AMD EPYC).", "r²SCAN+rVV10 single point on a slab in our DFT code, with a search for lower electronic states, 2 runs (70 to 73 atoms): 106 to 210 s each on 16 vCPUs (AMD EPYC).", "optB88-vdW single point on a slab in our DFT code, with a search for lower electronic states, 2 runs (70 to 73 atoms): 40 to 111 s each on 16 vCPUs (AMD EPYC, Intel Xeon).", "RPBE single point on a slab in our DFT code, with a search for lower electronic states, 2 runs (70 to 73 atoms): 27 to 41 s each on 16 vCPUs (AMD EPYC).", "rev-vdW-DF2 force constants of an adsorbate by finite differences in our DFT code (73 atoms): 997 s on 16 vCPUs (Intel Xeon)."]}